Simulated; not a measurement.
{"formula": "GaAlSb2", "space_group": "R3m", "property": "Pockels effect", "method": {"name": "r²SCAN perturbation theory for χ⁽²⁾, the Raman tensors and the Born charges, and r²SCAN+rVV10 finite displacements for the vibrations at Γ, in a clamped cell at 0 K and at low optical frequency", "program": "The DFT code, with our own scripts for combining those by Veithen, Gonze and Ghosez's formula", "known_error": "The error of these figures isn't known, since our tests against measurement counted no such run."}, "notes": ["The values leave out spin–orbit coupling.", "The remaining notes are on the crystal's structure and ground state.", "Without spin–orbit coupling, a narrow gap in r²SCAN+rVV10 of a compound of Sb, Te, Hg or Tl can be too wide as well as too narrow.", "With spin–orbit coupling a gap in r²SCAN+rVV10 is usually too narrow, so it needn't be nearer the real one than the gap without."], "caution": "Some of these results are doubtful; see the notes after them.", "structure": {"cell": {"a": 4.338, "c": 21.234}, "sites": [["Ga", "3a", 0, 0, 0], ["Al", "3a", 0, 0, 0.4997], ["Sb", "3a", 0, 0, 0.1246], ["Sb", "3a", 0, 0, 0.6253]], "relaxed_in": "r²SCAN+rVV10", "starting_structure": "a calculated one from the Materials Project"}, "values": {"largest_r_pm_per_V": null, "largest_n3r_pm_per_V": null, "largest_n3r_over_the_permittivity_along_the_field_pm_per_V": null}, "ground_state": {"method": "r²SCAN+rVV10", "program": "dft", "energy_above_hull_meV_per_atom": 3, "magnetic_order": "none"}, "notes_on_the_results": {"notes": ["This run failed a check, so its figures are only in these notes, as calculated, and aren't given as values. In r²SCAN+rVV10 the least direct gap is only 0.70 eV, which is too small for us to rely on a response of third order.", "The electrons' response keeps r²SCAN's own gap, which is about 0.7 eV on its k-mesh, though a mesh can miss the band edges. The cell is clamped, as above its acoustic resonances, so the part that a piezoelectric strain adds is left out.", "r in pm/V, with its electrons' and its ions' parts in brackets, and x along a and z along c: r₂₂ = +3.20 (+4.06, −0.86), r₃₃ = −2.58 (−3.67, +1.09), r₁₃ = +2.47 (+2.83, −0.36), r₅₁ = +2.37 (+2.89, −0.52), and symmetry gives the rest.", "The largest coefficient for any polarisation of the light and direction of the field is 4.74 pm/V, for light polarised at θ = 69° from z and φ = −30° from x, and a field at θ = 67° from z and φ = −30° from x. The clamped permittivity along that field is 13.8.", "Of that coefficient, taken as positive, the electrons give +5.82 pm/V and the ions −1.08. The ions' largest parts come from the vibrations at 217 cm⁻¹ (−0.73 pm/V, with its kinetic energy 63% on Ga and 37% on Sb) and 319 cm⁻¹ (−0.32 pm/V, with 82% on Al and 18% on Sb).", "The electrons' refractive index n at low frequency is 3.548 for light polarised across c and 3.510 along it. A field E changes the refractive index n by −n³rE/2.", "The product n³r reaches 211 pm/V, for about the same light and field as r.", "The ratio of n³r to the clamped permittivity along the field reaches 15.3 pm/V, for about the same light and field as r."]}, "run_times": {"this_property": ["r²SCAN DFPT Raman tensors and χ⁽²⁾ with their ground state (4 atoms, 6×6×6 k-mesh, 14×14×14 k-mesh for the density and further k-points of its own for the field's response): 4.8 min on 16 vCPUs (AMD EPYC).", "r²SCAN+rVV10 finite-difference Γ-point phonons with their ground state (4 atoms, 392 k-points): 26 s on 16 vCPUs (AMD EPYC).", "r²SCAN DFPT permittivity and Born charges with their ground state (4 atoms, 392 k-points, 392-point k-mesh for the density and further k-points of its own for the field's response): 36 s on 16 vCPUs (AMD EPYC).", "Together these used 94 vCPU-minutes."]}}